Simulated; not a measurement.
{"formula": "CeCoPa2O8", "space_group": "P2/m", "property": "effective masses", "method": {"name": "r²SCAN+U without spin–orbit coupling or phonons, as the bare bands' conductivity masses, averaged over each edge's carriers at 300 K", "program": "The DFT code and BoltzTraP2 26.3.1"}, "notes": ["A carrier's mass is the harmonic mean over directions.", "The distance to the next band is the least at one k-point, among the states within 0.1 eV of the edge.", "The moments are held in their order, which a real crystal may have lost at 300 K. Another order, even of nearly the same energy, can halve or double a heavy mass.", "Values are capped at 50 mₑ. A heavier mass is only rough, and the interpolation's noise can make it far too light.", "These masses can depend strongly on the U, and with the same U two codes differed by a quarter in one of our tests. Real carriers in such a crystal may hop as small polarons, which are left out.", "In reality an actinide's 5f bands are much changed by spin–orbit coupling and by correlation, which are left out, so the figures for any edge that is made of them are only a rough guide.", "The remaining notes are on the crystal's structure and ground state.", "Few compounds of Pa have been made, so a missing competing phase is likelier than usual.", "In our tests on oxides, the gap in r²SCAN with a U missed measured ones by 0.5 eV on average, and was about as often too wide as too narrow.", "With spin–orbit coupling a gap in r²SCAN+U is usually too narrow, so it needn't be nearer the real one than the gap without.", "r²SCAN+U can choose the wrong magnetic order, or give one to a crystal that really has none."], "caution": "Some of these results are doubtful; see the notes after them.", "structure": {"cell": {"a": 5.334, "b": 3.785, "c": 7.554, "beta": 93.92}, "sites": [["Ce", "1a", 0, 0, 0], ["Co", "1c", 0, 0, 0.5], ["Pa", "2n", 0.4742, 0.5, 0.7378], ["O", "2m", 0.2126, 0, 0.7359], ["O", "2m", 0.3053, 0, 0.2325], ["O", "2n", 0.2543, 0.5, 0.9908], ["O", "2n", 0.2574, 0.5, 0.4821]], "relaxed_in": "r²SCAN+U (U = 1 eV on Ce and 2.3 eV on Co)", "starting_structure": "a calculated one from the Alexandria database"}, "values": {"electron_mass_mₑ": 11, "electron_masses_by_direction_mₑ": {"along b": 4.0, "along a": 38, "normal to the ab plane": "over 50"}, "electron_density_of_states_mass_mₑ": 19, "effective_density_of_conduction_states_at_300_K_per_cm3": 2.1e+21, "distance_to_the_next_conduction_band_of_its_spin_eV": 0.0, "hole_mass_mₑ": 7.3, "hole_masses_by_direction_mₑ": {"along b": 3.0, "at 2° from c": 14, "at 2° from the normal to the bc plane": "over 50"}, "hole_density_of_states_mass_mₑ": 6.7, "effective_density_of_valence_states_at_300_K_per_cm3": 4.4e+20, "distance_to_the_next_valence_band_of_its_spin_eV": 0.08}, "ground_state": {"method": "r²SCAN+U", "program": "dft", "energy_above_hull_meV_per_atom": 23, "magnetic_order": "antiferromagnetic", "kind_of_order_is_decided_in_this_method": false}, "notes_on_the_results": {"notes": ["Electrons: 4.01 mₑ along b, 38.4 along a and over 610 normal to the ab plane, with a harmonic mean of 10.8. Their density-of-states mass, with all bands and valleys, is 18.9 mₑ. At the edge's own wavevector, the next band of its spin lies 0.01 eV higher. Among the states within 0.1 eV of the edge, that vertical distance falls to zero.", "Holes: 3.02 mₑ along b, 13.5 at 2° from c and 140 at 2° from the normal to the bc plane, with a harmonic mean of 7.26. Their density-of-states mass, with all bands and valleys, is 6.75 mₑ. At the edge's own wavevector, the next band of its spin lies 0.21 eV lower. Among the states within 0.1 eV of the edge, that vertical distance falls to about 0.08 eV.", "The gap of these bands, 1.71 eV, is well under HSE06's, 2.92, but HSE06 can overstate the gaps of such compounds, so either may be the nearer.", "The conduction band may be cerium's 4f, which r²SCAN misplaces.", "The magnetic cell is twice as large as the crystal's primitive cell. That folds the bands, so the next band can be the same one, brought from another wavevector.", "The remaining notes are on the crystal's structure and ground state.", "The magnetic order is undecided, since the lowest states are too close to rank with confidence.", "The gap depends on the order: in r²SCAN+U and on the same k-points, another state, with a net moment of 3.0 μB per formula unit, has a gap that is 0.08 eV narrower."], "on_the_method": {"known_error": "We have no test on magnets or on bands as narrow as its electrons' and holes', whose masses depend strongly on the functional and the U, and whose real carriers often hop as small polarons."}}, "run_times": {"this_property": ["r²SCAN+U single point with band energies, 5 runs (24 atoms, 120 k-points, spin-polarised): from 87 s (bands at 244 k-points) to 6.6 min (bands at 320 k-points) on 16 vCPUs, summing to 17 min.", "BoltzTraP2, band interpolation and Boltzmann transport (24 atoms, 30 bands, 350 irreducible k-points): 7 s on 4 vCPUs (AMD EPYC).", "Together these used 4.5 vCPU-hours."]}}